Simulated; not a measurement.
{"formula": "Ca4Pd7Au6", "space_group": "Im-3m", "property": "optical response and colour of a metal", "method": {"name": "r²SCAN", "program": "dft", "known_error": "In our tests on 21 metals, its reflectance near 633 nm missed the measured one by 4 percentage points in the median, but by 19 to 28 in copper, TiN and AuAl₂, and in an earlier test by 38 in VN."}, "notes": ["The spectrum is that of independent particles, without local fields or spin–orbit coupling. The free electrons' damping isn't calculated, but taken as 0.1 eV. The transitions between bands are smeared by 0.1 eV, and their lifetimes, which would smooth peaks and dips, are left out.", "A reflectance is a flat surface's at normal incidence, and the colour is that of its mirror reflection in daylight. They and ε are means over polarisations. The film is free-standing and has that mean ε, and the sunlight is AM1.5G. The sphere is far smaller than the wavelength, and a value for a range is a mean over photon energy. The dip is the lowest clear local minimum from 390 to 750 nm, and its place is only rough.", "r²SCAN puts the filled d bands of Au too high, so any transitions from them begin too low, in a true metal by some tenths of an eV.", "The lowest plasmon is taken as the first energy at which ε₁ rises through zero with an ε₂ under 2, or under 5 if that zero is sharp. The strongest peak of energy loss can lie far higher. Over 8 eV ε₁ often grazes zero, so the plasmon can be many eV wide, and another zero could have counted. Its energy hasn't been tested against measurement."], "structure": {"cell": {"a": 8.648}, "sites": [["Ca", "8c", 0.25, 0.25, 0.25], ["Pd", "2a", 0, 0, 0], ["Pd", "12d", 0.25, 0, 0.5], ["Au", "12e", 0.304, 0, 0]], "relaxed_in": "r²SCAN", "starting_structure": "a calculated one from the Alexandria database"}, "values": {"unscreened_plasma_energy_of_free_electrons_eV": 4.13, "lowest_plasmon_eV": 8.87, "interband_onset_eV": null, "reflectance_percent": {"450 nm": 50, "550 nm": 46, "633 nm": 48, "650 nm": 50}, "permittivity_at_633_nm": {"ε1": -1.0, "ε2": 13}, "dip_in_reflectance": {"wavelength_nm": 580, "reflectance_percent": 46}, "interband_ε2": {"0.5 eV": 79, "0.75 eV": 34, "1 eV": 22, "1.25 eV": 16, "1.5 eV": 15, "2 eV": 12, "3 eV": 11, "5 eV": 5.4}, "plasmonic_quality_−ε1/ε2_at_633_nm": 0.08, "colour_CIELAB": {"L*": 74, "a*": 2, "b*": -3, "C*": 3}, "sunlight_absorbed_by_an_opaque_piece_percent": 43, "daylight_through_a_10_nm_film_percent": 32, "absorption_of_a_small_sphere_in_water_um2_per_um3": {"400 to 700 nm": 19, "700 to 1350 nm": 7.9}, "mean_interband_ε2_from_800_to_2500_nm": 28}, "ground_state": {"method": "r²SCAN", "program": "dft", "energy_above_hull_meV_per_atom": 40, "magnetic_order": "none"}, "notes_on_the_results": {"notes": ["The mean ε₁ first rises through zero at 2.03 eV, but with an ε₂ of 13 that is too damped to count as a plasmon. The lowest zero that is sharp, or has little loss, is the plasmon at 8.87 eV.", "The mean ε₂ of the transitions between bands is already over 1 at 0.3 eV, the lowest energy that is looked at, so no onset is given. A clear window, in which it stays under 1 just above the plasmon, is looked for only where the plasmon lies under 5 eV.", "The absorption of a small sphere of it in water has no strong, clear peak between 0.5 and 5 eV, but rises to 87 μm² per μm³ by 5 eV. The sphere's plasmon needs ε₁ near −3.5 and a small ε₂."]}, "run_times": {"this_property": ["r²SCAN single point with independent-particle optics (17 atoms, 6×6×6 k-mesh, 290 bands, k·p interpolation between the k-points): 3.5 min on 4 vCPUs (Intel Xeon)."]}}